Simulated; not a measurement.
{"formula": "LaSb3Te6", "space_group": "P2_1/m", "property": "spin–orbit splittings at the band edges", "method": {"name": "r²SCAN with spin–orbit coupling", "program": "dft", "known_error": "In our tests on 11 semiconductors with no atom heavier than tellurium, r²SCAN's split-off energies were typically 5% under the measured ones (in Carrier and Wei, arXiv:cond-mat/0403409), while its gaps are usually too narrow, and its spin splittings have had only one test against measurement (Sakano et al., arXiv:1205.3005)."}, "notes": ["The bands, and so the gap, were made self-consistent with spin–orbit coupling, with no atom moved.", "The crystal has an inversion, which with time reversal keeps every level twofold, so no band's spins are split.", "Coordinates of k are in the reciprocal axes of the conventional cell.", "The remaining notes are on the crystal's structure and ground state.", "Without spin–orbit coupling, a narrow gap in r²SCAN+rVV10 of a compound of Sb, Te, Hg or Tl can be too wide as well as too narrow.", "With spin–orbit coupling a gap in r²SCAN+rVV10 is usually too narrow, so it needn't be nearer the real one than the gap without."], "caution": "The crystal's structure or ground state is in some doubt; see the notes after the results.", "values": {"r²SCAN_gap_without_the_coupling_eV": 0.62, "r²SCAN_gap_with_the_coupling_eV": 0.45, "valence_top_at": "zone-boundary point k = (0, 0, 0.5)", "conduction_bottom_at": "zone-boundary point k = (0.5, 0, 0)", "valence_spin_splitting_meV": 0, "valence_spin_splitting_coefficient_α_eV_Å": 0, "conduction_spin_splitting_meV": 0, "conduction_spin_splitting_coefficient_α_eV_Å": 0}, "structure": {"cell": {"a": 13.04, "b": 4.298, "c": 13.028, "beta": 109.71}, "sites": [["La", "2e", 0.1941, 0.25, 0.0425], ["Sb", "2e", 0.3466, 0.25, 0.4537], ["Sb", "2e", 0.6073, 0.25, 0.1432], ["Sb", "2e", 0.9508, 0.25, 0.6917], ["Te", "2e", 0.1286, 0.25, 0.476], ["Te", "2e", 0.2346, 0.25, 0.798], ["Te", "2e", 0.5659, 0.25, 0.3867], ["Te", "2e", 0.6013, 0.25, 0.9208], ["Te", "2e", 0.756, 0.25, 0.7456], ["Te", "2e", 0.9743, 0.25, 0.1141]], "relaxed_in": "r²SCAN+rVV10", "starting_structure": "a guess, made by putting other elements into a known structure and scaling its cell"}, "ground_state": {"method": "r²SCAN+rVV10", "program": "dft", "energy_above_hull_meV_per_atom": 33, "magnetic_order": "none"}, "notes_on_the_results": {"notes": ["Without the coupling, neither edge is a threefold level that lies clear of the other bands, so no split-off energy is given.", "The remaining notes are on the crystal's structure and ground state.", "The ground state's band edges weren't searched for again with spin–orbit coupling, so its gap with that may be too wide."]}, "run_times": {"this_property": ["r²SCAN single point (20 atoms, 18 k-points): 24 s on 4 vCPUs (AMD EPYC).", "r²SCAN single point (20 atoms, 56 k-points): 14 s on 16 vCPUs (AMD EPYC).", "r²SCAN single point with band energies, 4 runs (20 atoms, 40 k-points): from 21 s (bands at 26 k-points) to 44 s (bands at 86 k-points) on 16 vCPUs (AMD EPYC), summing to 1.9 min.", "r²SCAN+SOC single point with band energies (20 atoms, 20 k-points, with a search for the band edges over many further k-points): 67 s on 16 vCPUs (AMD EPYC).", "Together these used 53 vCPU-minutes."]}}